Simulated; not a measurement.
{"formula": "Cd3(AsO4)2", "space_group": "P2_1/c", "property": "point defect", "of": {"defect": "Mo on As's site", "site": ["As", "4e", 0.3931, 0.0877, 0.187]}, "method": {"name": "DD-RSH-CAM supercell at one k-point, with the atoms held where r²SCAN left them after a search in PBEsol, and corrected for its size", "program": "VASP 6.6.1, with our DFT code for the band gap and the permittivities, and pydefect 0.10.1 for the correction", "known_error": "Seventeen donors' levels were 0.19 eV from measured ones on average, but the six deeper than 0.1 eV were 0.4 off and the worst 1.7."}, "notes": ["Charges from +1 to −1 were calculated, in a supercell of 104 atoms whose images lie 10.6 Å apart. There, at one mean-value k-point, away from Γ, VASP relaxed eleven defect structures with PBEsol, and then, with r²SCAN, the best at each charge that the defect held. A relaxation stops, often at its first step in the second functional, once it is predicted to gain under 4 meV more in the first or 8 meV in the second, and that gain is counted. One that runs out of steps may have up to 50 meV left. The size correction (after Kumagai and Oba) uses a static permittivity of 10.3 to 11.6 by axis. Of two sites it is on the one that is lowest at a charge of +1, by 0.13 eV in PBEsol. Its other charges were started only there, and on another site its levels may differ.", "Only the nearest neighbours are listed, so longer bonds may be left out.", "The remaining notes are on the crystal's structure and ground state.", "The gap of an oxide of Zn, Cd, In or tetravalent Sn in r²SCAN is often half the real one."], "caution": "Some of these results are doubtful; see the notes after them.", "structure": {"cell": {"a": 9.283, "b": 12.048, "c": 6.634, "beta": 98.36}, "sites": [["Cd", "4e", 0.0513, 0.1165, 0.1557], ["Cd", "4e", 0.2817, 0.0809, 0.666], ["Cd", "4e", 0.356, 0.692, 0.6305], ["As", "4e", 0.082, 0.6366, 0.8922], ["As", "4e", 0.3931, 0.0877, 0.187], ["O", "4e", 0.0764, 0.2043, 0.5972], ["O", "4e", 0.0787, 0.5669, 0.6697], ["O", "4e", 0.1204, 0.5624, 0.1089], ["O", "4e", 0.2115, 0.7345, 0.8759], ["O", "4e", 0.2644, 0.0761, 0.9812], ["O", "4e", 0.2921, 0.1341, 0.3617], ["O", "4e", 0.47, 0.5383, 0.7518], ["O", "4e", 0.477, 0.6813, 0.3457]], "relaxed_in": "r²SCAN", "starting_structure": "a measured one from the Crystallography Open Database"}, "values": {"host_band_gap_eV": 5.33, "stable_charges": [1, 0], "transition_levels": [{"charges": "+1/0", "above_valence_band_eV": 5.3, "below_conduction_band_eV": 0.04, "kind": "shallow donor"}]}, "ground_state": {"method": "r²SCAN", "program": "our DFT code", "energy_above_hull_meV_per_atom": 0, "magnetic_order": "none"}, "notes_on_the_results": {"notes": ["VASP then ran DD-RSH-CAM on two of the defect's structures and on the perfect cell, with the atoms held. Those are the states that were stable in r²SCAN or might become so, with any other spin that lay lowest in PBEsol but that neither of the two could hold, and the hybrid hasn't tested any other charge. The valence-band top is the perfect cell's highest level, moved by r²SCAN's step from its k-point to the true top, and the gap of 5.3 eV is DD-RSH-CAM's by our DFT code. DD-RSH-CAM's share of exact exchange falls from 100% at short range to 29% at long range, which is the inverse of the crystal's electronic permittivity, and is half way between at 0.4 Å.", "As the Fermi level rises through the gap, the defect's charge goes from +1 to 0. (+1/0) is shallow: no deeper state of its electron was found, and a hydrogen-like model with a calculated band mass of 0.32 free-electron masses binds it by roughly 0.037 eV. No negative state was found to be stable in the gap.", "Counting from the valence-band top, the study from r²SCAN's energies, in HSE06's gap of 3.5 eV, has (+1/0) shallow, about 0.037 eV from the conduction-band bottom by a hydrogen-like model.", "At a charge of +1, it has 4 O at 1.75 to 1.81 Å, where As had 4 O at 1.69 Å.", "In DD-RSH-CAM some of the charge is in a band at a charge of 0, so that state is left out.", "At a charge of +1, DD-RSH-CAM leaves a force of 1.1 eV/Å, net of any in the perfect cell, on an atom, so that state might gain up to some tenths of an eV by relaxing.", "Where Mo has a partly filled d or f shell, its levels are less sure, since its structures and spins come from semilocal functionals, and a hybrid too can misplace such a shell. At a charge of −1 the extra electrons spread widely from each of the search's usual starting structures that settled in PBEsol, whose conduction band lies too low. So four distorted starting structures were relaxed again at a k-point where that band lies 1.04 eV higher. None gave a settled structure with those electrons localised in the gap. A DX centre isn't ruled out.", "These further numbers aren't settled. A state at a charge of 0 isn't counted, since some of the charge is in a band. If it is counted, then by DD-RSH-CAM's own states, at +1 and 0, (+1/0) lies 0.13 eV below the conduction-band bottom. The energy of so spread an electron depends on the cell. At its one k-point, the perfect crystal's lowest empty level lies 0.42 eV above the conduction-band bottom, and the electron gains up to 0.45 eV by exchange with itself.", "A shallow level's depth isn't the hybrid's own, since the model takes its mass and permittivity from the study in r²SCAN. In our tests on nine oxides of Zn, Cd or main-group metals, DD-RSH-CAM's gap was always wider than the measured one, by 0.7 eV on average. So this gap may be too wide, and levels may lie nearer one edge or both than is given."]}, "run_times": {"this_property": ["Our DFT code, r²SCAN DFPT permittivity and Born charges with their ground state (52 atoms, 24 k-points, further k-points of its own for the field's response): 2.9 min on 16 vCPUs (AMD EPYC).", "Our DFT code, RPA@r²SCAN dielectric matrix at one q-point with its ground state (52 atoms, 2 k-points, 3,062 empty bands, 100 eV screening cutoff): 7.8 min on 16 vCPUs (Intel Xeon).", "Our DFT code, DD-RSH-CAM single point (52 atoms, 12 k-points): 4.8 min on 32 vCPUs (AMD EPYC).", "Our DFT code, DD-RSH-CAM's screened stand-in single point with band energies (52 atoms, 12 k-points, bands at 1 k-point): 9.2 min on 32 vCPUs (Intel Xeon).", "Our DFT code, r²SCAN single point (52 atoms, 12 k-points): 28 s on 4 vCPUs (AMD EPYC).", "Our DFT code, HSE06 single point with band energies (52 atoms, 12 k-points, bands at 1 k-point): 5.1 min on 32 vCPUs (AMD EPYC).", "Our DFT code, r²SCAN single point with band energies (52 atoms, 45 k-points, bands at 4 k-points): 31 s on 16 vCPUs (AMD EPYC).", "Our DFT code, r²SCAN DFPT Γ-point phonons, permittivity and Born charges with their ground state (52 atoms, 24 k-points, further k-points of its own for the field's response): 10 min on 16 vCPUs (AMD EPYC).", "pydefect, finite-size charge corrections, 11 runs: 2 to 3 s each on 4 vCPUs (AMD EPYC), summing to 30 s.", "Its runs, timed or not, include those on the perfect crystal, and the semilocal search for the defect's structures."]}}